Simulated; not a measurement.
{"formula": "Ba4SiP4", "space_group": "P4_2/nmc", "property": "relaxed structure and formation energy", "method": {"name": "r²SCAN+rVV10", "program": "dft"}, "notes": ["A learned potential took the relaxation's first steps, and DFT finished it. No distortion of lower symmetry was looked for, except any that an order of spins or orbitals brings, so the crystal may be unstable against one.", "The hull is built from a list of measured and predicted phases of these elements, in the same method. Most of those were relaxed by a learned potential and then loosely by DFT, which in a few left the potential's cell as it was.", "The formation energy is relative to bcc Ba, diamond Si and black P (measured enthalpies usually start from red P or else from white P, which lies higher)."], "caution": "Some of these results are doubtful; see the notes after them.", "values": {"formation_energy_eV_per_atom": -1.175, "energy_above_hull_meV_per_atom": 32, "cohesive_energy_eV_per_atom": 4.28, "band_gap_eV": 0.57, "gap_is_direct": false, "least_direct_gap_eV": 0.71, "density_g_per_cm3": 4.22, "volume_Å3_per_atom": 30.69, "magnetic_order": "none", "dimensions_of_bonding": 3, "is_polar": false, "nearest_neighbours_Å": {"Si–P": 2.31, "Ba–P": 3.25}, "neighbours": {"Ba": "6 P at 3.25 to 3.44 Å and 1 Si at 3.26 Å [BaP₆ octahedron, angles 67 to 103°]", "Si": "4 P at 2.31 Å [SiP₄ tetrahedron, angles 107 to 114°]", "P": "1 Si at 2.31 Å and 6 Ba at 3.25 to 3.44 Å"}, "lowest_mixture_of_other_formulas": [{"formula": "Ba2SiP2", "space_group": "P2_1/c", "share_of_atoms": 0.556, "formation_energy_eV_per_atom": -1.12, "structure_is_by_analogy": true}, {"formula": "Ba5P4", "space_group": "Cmce", "share_of_atoms": 0.25, "formation_energy_eV_per_atom": -1.291, "structure_is_from": "the Materials Project"}, {"formula": "Ba3P4", "space_group": "Fdd2", "share_of_atoms": 0.194, "formation_energy_eV_per_atom": -1.186, "structure_is_from": "the Materials Project"}], "energy_above_that_mixture_meV_per_atom": 1}, "structure": {"origin_choice": 2, "cell": {"a": 9.114, "c": 6.65}, "sites": [["Ba", "8g", 0.25, 0.0203, 0.5718], ["Si", "2a", 0.75, 0.25, 0.75], ["P", "8g", 0.25, 0.538, 0.0604]], "relaxed_in": "r²SCAN+rVV10", "before_relaxation": {"source": "a calculated one from the Alexandria database", "space_group": "P4_2/nmc", "origin_choice": 2, "cell": {"a": 9.199, "c": 6.709}, "sites": [["Ba", "8g", 0.25, 0.0193, 0.5712], ["Si", "2a", 0.75, 0.25, 0.75], ["P", "8g", 0.25, 0.5386, 0.0602]]}}, "notes_on_the_results": {"notes": ["With a gap as narrow as this crystal's, r²SCAN+rVV10 can put the wrong valley lowest, as it does in Ge.", "Through its 6 P, Ba shares a face with 1 Si, edges with 12 Ba, and corners with 6 Ba (Ba–P–Ba 161 to 162°) and 3 Si. Through its 4 P, Si shares faces with 4 Ba, and corners with 12 Ba.", "The crystal lies 32 meV per atom above another structure of this formula, one from the Materials Project in space group P-43n. That structure has a formation energy of −1.208 eV per atom and 30.6 Å³ per atom, and is listed with 72 atoms in its primitive cell. On its own mesh of k-points, that structure's gap is 1.3 eV in r²SCAN+rVV10. The Materials Project or the COD lists a sample in that space group.", "No moments survive from a start with parallel spins.", "The band gap is indirect, from Γ to a point near k = (0, 0, 0.25). At their nearest, the two edges' k-points lie 0.24 Å⁻¹ apart. The least direct gap lies at a point near k = (0, 0, 0.17). Here k is in the reciprocal axes of the conventional cell.", "At its size, the gap in r²SCAN+rVV10 is typically 20 to 40% too narrow, by our tests, and can be under half the real one."], "on_the_method": {"known_error": "On compounds with a large volume per atom in our tests, it missed measured formation enthalpies by 0.06 eV per atom and volumes by 1.7% on average. Its competing phases and elements may have used any of our builds. Put on one zero, their energies agreed within 0.13 meV per atom in nine of ten, but about one magnetic run in fifty ended in another state."}}, "run_times": {"relaxation_and_ground_state": ["The learned potential PET-MAD, first guess at the structure, which DFT may not use (18 atoms): 9 s on 4 vCPUs (Intel Xeon).", "r²SCAN+rVV10 single point, 2 runs (18 atoms): 19 s (16 k-points, spin-polarised) and 21 s (72 k-points) on 4 vCPUs (AMD EPYC).", "r²SCAN+rVV10 relaxation (18 atoms, 54 k-points, 6 steps): 14 s on 16 vCPUs (AMD EPYC).", "r²SCAN+rVV10 single point with band energies, 2 runs (18 atoms, 54 k-points): 8 s (bands at 9 k-points) and 12 s (bands at 48 k-points) on 16 vCPUs (AMD EPYC).", "Together these used 12 vCPU-minutes."]}}